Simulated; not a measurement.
{"subject": "A step of wet etching: the Ge–Si bond of GeH₂(SiH₃)–SiH₃, attacked in water by OH⁻ with N(CH₃)₄⁺, with 3 further water molecules", "context": "The cluster is a free molecule that stands for one site of SiGe, with no lattice to hold it. The etchant is met in concentrated TMAH. Clusters and etchants are crossed systematically, so this needn't be a workable etch, and one step's rate isn't a film's etch rate.", "cluster_smiles": "[SiH3][GeH2:1][SiH3:2]", "etchant_smiles": "[OH-:3].C[N+](C)(C)C", "numbered_atoms": "1 is the centre, 2 leaves it, and 3 or an atom like it attacks. Protons on N, O, S and halogens are free to move, so the names are of the starting forms.", "total_charge": 0, "method": {"search": "A learned potential (OrbMol-v2), with a correction for the solvent that we fitted to DFT, searched at random for the complexes, intermediates and saddles, with protons passing directly or by way of the other molecules. It kept only paths on which the named etchant breaks the named bond, though a water may bind the centre too, and which leave the cluster's other bonds whole. So an attack by another of the molecules, on another bond or on a capping group may be faster. Most of that search ran on a quicker network that we taught to copy the potential, which then refined the lowest. All structures are closed shells, so no path by way of radicals, or of the solid's own electrons and holes, was searched.", "structures_and_vibrations": "B3LYP-D4 in PySCF, in a C-PCM continuum of water with SMD's radii (but at least 2 Å for metals), then converged the lowest candidates, followed each saddle downhill to both its ends by relaxations in short steps, and gave the vibrations, by differences of its forces. Its basis is def2-SVP on H to F, and def2-TZVP on heavier atoms without the main groups' f functions, with diffuse functions on N, chalcogens and halogens. Every structure, vibration and energy here is from DFT or beyond. ", "energies": "Final energies are single points by PySCF, in the def2-TZVPD basis with density fitting, in SMD's continuum of water at 25 °C, with SMD18's radii for Br and I and at least 2 Å for each metal. Elements past Kr have def2's scalar-relativistic core potentials, and there is no other relativity, no spin–orbit coupling and no counterpoise correction. The second continuum is C-PCM, with 1.2 times the van der Waals radii (1.32 Å for H, and at least 2.4 Å for metals) and no surface tensions. The values in a vacuum are on the same structures. There most ions with two or more negative charges don't bind their last electrons, which only the basis holds in. CCSD(T) is a composite estimate of its basis limit in a vacuum, with ωB97M-V's solvation energy added: Hartree–Fock in quadruple zeta, MP2's correlation extrapolated from triple and quadruple zeta (both by PySCF), and Psi4's DLPNO-CCSD(T) less its local MP2 in triple zeta, with its normal cut-offs, but for a tight one on pairs and looser ones on triples. The bases are jun-cc-pV(n+d)Z for H, B to F and Al to Cl, cc-pwCVnZ for the d block, and aug-cc-pwCVnZ less its highest diffuse shell for the heavier p block, with core potentials from Cu on. The d block's outer cores and the heavier p block's d shells are correlated, and other cores are frozen. On 14 small reactions of ours, the local approximation was 0.014 eV (0.6% of their mean size) from canonical CCSD(T) on average, and at most 0.04 eV (3%), and bound every complex a little too weakly.", "charges_and_bond_orders": "Charges, Wiberg's bond orders (both in intrinsic atomic orbitals) and frontier levels are ωB97M-V's in SMD. Atoms are numbered by their lines in that point's own structure, and angles are in degrees.", "free_energies": "A free energy adds to each method's energy the zero-point and thermal terms of a rigid rotor and harmonic oscillator, with Grimme's free-rotor entropy for soft modes, at 1 mol/L. Each state is the lowest arrangement that was found for it, with no symmetry number or entropy of conformers, so values are for one bond. Changes of conformer and of hydrogen bonds, the moves of protons away from an intermediate's centre or within the reactants' and products' complexes, and a metal's uptake of water are all taken to be fast.", "barriers_and_rates": "The barrier is the largest rise in free energy along the path, from the separate reactants, their complex, or any intermediate that is reached before that rise's top. B3LYP-D4, with estimated thermal terms, judges which minima off the path are so reached. But where such a minimum seemed deep enough to raise the barrier, and its way in lay within about 30 kJ/mol of that top, ωB97M-V at 25 °C settles it for all methods. Every method's barrier is along the path that is lowest by ωB97M-V, which needn't be its own lowest. Rates are Eyring's, with no tunnelling or recrossing. The continuum is that of pure water at 25 °C at every temperature, which is a rough stand-in for a hot or concentrated bath, and its own entropy is counted in the energy. Bringing molecules together costs a gas's entropy here, so a barrier from the separate reactants probably grows too fast with temperature, by roughly 15 kJ/mol in 100 K, and these rates give no reliable activation energy."}, "known_errors": "These calculations missed their check against measurements, in every method. On 31 measured rates of molecules in water, ωB97M-V's barriers are 13 kJ/mol (17%) off on average, which is over a hundredfold in rate. It orders 49 of 53 clearly different pairs of molecules' rates rightly, but its differences are about as far off as the measured ones are large. Against 19 etch rates of Si, Ge and their compounds, each taken as one site's barrier, it's 27 kJ/mol (30%) off, and orders only 16 of 21 clear pairs rightly, so it doesn't predict selectivities. Its 22 activation energies are 30 kJ/mol (51%) too low on average. No molecule tested an oxidation, fluoride's attack on Si, or any bond of Si or Ge but Si–O, and nothing tested HfO₂, ZrO₂, a low-k film or any III–V compound but AlN. For bonds of Ge, ωB97M-V rightly makes SiGe slower than Si in TMAH, but with a barrier 40 kJ/mol (46%) too high. That of Ge in H₂O₂ is 57 (83%) too high, which wrongly makes it slower than Si there, though it really etches far faster. Water's own path also runs in such a bath, so a barrier above water's doesn't mean that this etchant slows the step. In our own tests, three new searches in place of the one, with an earlier and less thorough way of following them up, moved 102 barriers by 4 kJ/mol (6%) on average, 13 of them by over 10, and by at most 26. Converging and vibrating the structures again in a triple-zeta basis on every atom moved 21 smaller cases' barriers by 1.2 kJ/mol (1.4%) on average, and by at most 4. The forces leave out the grid's response. Adding it, on a finer grid, moved 34 structures' free energies by 0.3 kJ/mol on average (0.4% of a typical barrier), and by at most 3.", "separate_reactants": {"about": "The zero of every level is the cluster alone at 1 mol/L, and the etchant together with its waters at 1 mol/L, each in the continuum. That leaves out the coming together of C₄H₁₂N⁺ and OH⁻ from a dilute bath, whose free energy is +6 kJ/mol by ωB97M-V at 1 mol/L, from three waters round each.", "cluster": {"centre": "Ge2", "centre's_charge": 0.05, "centre's_neighbours": [{"atoms": "Ge2–Si3", "group": "SiH₃, which leaves", "length_ang": 2.391, "bond_order": 1.0, "charge": 0.44}, {"atoms": "Ge2–Si1", "group": "SiH₃", "length_ang": 2.391, "bond_order": 1.0, "charge": 0.44, "angle_from_the_leaving_atom": 111}, {"atoms": "Ge2–H7", "group": "H", "length_ang": 1.545, "bond_order": 0.97, "charge": -0.07, "angle_from_the_leaving_atom": 109}, {"atoms": "Ge2–H8", "group": "H", "length_ang": 1.545, "bond_order": 0.97, "charge": -0.07, "angle_from_the_leaving_atom": 109}], "highest_filled_eV": -9.633, "lowest_empty_eV": 1.108}, "etchant_with_its_waters": {"molecules": "C₄H₁₂N⁺ + OH⁻ + 3 H₂O", "highest_filled_eV": -9.823}}, "mechanism": "direct: no adduct of the new group was found to lie on the path", "lowest_path_found": [{"point": "the reactants' complex", "molecules": "C₄H₁₂N⁺ + GeSi₂H₈ + OH⁻ + 3 H₂O", "free_energy_at_25_C_kJ_per_mol": {"ωB97M-V": 24.7, "PBE0-D3(BJ)": 23.9, "r²SCAN-D4": 26.7, "LC-ωPBE-D3(BJ)": 23.4, "ωB97M-V in C-PCM": 36.4}, "energy_without_thermal_terms_by_ωB97M-V_kJ_per_mol": -28.6, "centre": "Ge2", "centre's_charge": 0.05, "centre's_neighbours": [{"atoms": "Ge2–Si3", "group": "SiH₃, which leaves", "length_ang": 2.391, "bond_order": 1.0, "charge": 0.43}, {"atoms": "Ge2–Si1", "group": "SiH₃", "length_ang": 2.391, "bond_order": 1.0, "charge": 0.43, "angle_from_the_leaving_atom": 111}, {"atoms": "Ge2–H16", "group": "H", "length_ang": 1.543, "bond_order": 0.96, "charge": -0.08, "angle_from_the_leaving_atom": 110}, {"atoms": "Ge2–H17", "group": "H", "length_ang": 1.546, "bond_order": 0.97, "charge": -0.07, "angle_from_the_leaving_atom": 109}], "imaginary_modes_counted_as_real_per_cm": ["14i"]}, {"point": "held point 1", "what": "No lower saddle was found for this part, in which Ge2–O10 forms, Ge2–Si3 breaks and H34 moves from O10 to O4. In its place this is the structure relaxed with Ge2–Si3 held apart, from which DFT falls to the bonded side when it's let go.", "force_left_on_that_bond_eV_per_ang": 0.14, "free_energy_at_25_C_kJ_per_mol": {"ωB97M-V": 105.6, "PBE0-D3(BJ)": 112.7, "r²SCAN-D4": 117.7, "LC-ωPBE-D3(BJ)": 120.9, "ωB97M-V in C-PCM": 97.9}, "energy_without_thermal_terms_by_ωB97M-V_kJ_per_mol": 54.3, "centre": "Ge2", "centre's_charge": 0.63, "centre's_neighbours": [{"atoms": "Ge2–Si3", "group": "SiH₃, which leaves", "length_ang": 3.905, "bond_order": 0.05, "charge": -0.3}, {"atoms": "Ge2–Si1", "group": "SiH₃", "length_ang": 2.395, "bond_order": 0.97, "charge": 0.4, "angle_from_the_leaving_atom": 68}, {"atoms": "Ge2–O10", "group": "OH", "length_ang": 1.86, "bond_order": 0.69, "charge": -0.85, "hydrogen_bonds_accepted": 1, "angle_from_the_leaving_atom": 175}, {"atoms": "Ge2–H16", "group": "H", "length_ang": 1.543, "bond_order": 0.94, "charge": -0.1, "angle_from_the_leaving_atom": 78}, {"atoms": "Ge2–H17", "group": "H", "length_ang": 1.53, "bond_order": 0.95, "charge": -0.09, "angle_from_the_leaving_atom": 81}], "other_imaginary_modes_counted_as_real_per_cm": ["7i"]}, {"point": "intermediate 1", "what": "an intermediate with the bond broken and a new group on the centre", "molecules": "C₄H₁₂N⁺ + GeSiH₆O + SiH₃⁻ + 3 H₂O", "free_energy_at_25_C_kJ_per_mol": {"ωB97M-V": 100.5, "PBE0-D3(BJ)": 103.6, "r²SCAN-D4": 107.3, "LC-ωPBE-D3(BJ)": 114.9, "ωB97M-V in C-PCM": 94.0}, "energy_without_thermal_terms_by_ωB97M-V_kJ_per_mol": 43.7, "centre": "Ge2", "centre's_charge": 0.63, "centre's_neighbours": [{"atoms": "Ge2–Si3", "group": "SiH₃, which leaves", "length_ang": 4.255, "bond_order": 0, "charge": -0.28}, {"atoms": "Ge2–Si1", "group": "SiH₃", "length_ang": 2.394, "bond_order": 0.98, "charge": 0.41, "angle_from_the_leaving_atom": 67}, {"atoms": "Ge2–O4", "group": "OH", "length_ang": 1.834, "bond_order": 0.73, "charge": -0.82, "hydrogen_bonds_accepted": 2, "angle_from_the_leaving_atom": 47}, {"atoms": "Ge2–H16", "group": "H", "length_ang": 1.542, "bond_order": 0.93, "charge": -0.11, "angle_from_the_leaving_atom": 110}, {"atoms": "Ge2–H17", "group": "H", "length_ang": 1.541, "bond_order": 0.95, "charge": -0.09, "angle_from_the_leaving_atom": 136}]}, {"point": "saddle 1", "what": "Between the two ends of its descents, H21 moves from O4 to Si3.", "unstable_mode_per_cm": "1215i", "that_mode_mostly_changes": ["O4–H21", "Si3–H21"], "free_energy_at_25_C_kJ_per_mol": {"ωB97M-V": 115.1, "PBE0-D3(BJ)": 111.6, "r²SCAN-D4": 105.9, "LC-ωPBE-D3(BJ)": 123.2, "ωB97M-V in C-PCM": 107.3}, "energy_without_thermal_terms_by_ωB97M-V_kJ_per_mol": 68.6, "centre": "Ge2", "centre's_charge": 0.62, "centre's_neighbours": [{"atoms": "Ge2–Si3", "group": "SiH₃, which leaves", "length_ang": 4.157, "bond_order": 0, "charge": 0.02}, {"atoms": "Ge2–Si1", "group": "SiH₃", "length_ang": 2.399, "bond_order": 0.97, "charge": 0.39, "angle_from_the_leaving_atom": 68}, {"atoms": "Ge2–O4", "group": "OH", "length_ang": 1.804, "bond_order": 0.81, "charge": -0.89, "hydrogen_bonds_accepted": 2, "angle_from_the_leaving_atom": 43}, {"atoms": "Ge2–H16", "group": "H", "length_ang": 1.548, "bond_order": 0.93, "charge": -0.12, "angle_from_the_leaving_atom": 128}, {"atoms": "Ge2–H17", "group": "H", "length_ang": 1.549, "bond_order": 0.93, "charge": -0.11, "angle_from_the_leaving_atom": 121}], "other_changing_bonds": [{"atoms": "Si3–H21", "length_ang": 1.816, "bond_order": 0.58}, {"atoms": "O4–H21", "length_ang": 1.272, "bond_order": 0.36}]}, {"point": "the products' complex", "molecules": "C₄H₁₂N⁺ + GeSiH₅O⁻ + SiH₄ + 3 H₂O", "free_energy_at_25_C_kJ_per_mol": {"ωB97M-V": 16.1, "PBE0-D3(BJ)": 30.2, "r²SCAN-D4": 21.0, "LC-ωPBE-D3(BJ)": 22.3, "ωB97M-V in C-PCM": 17.5}, "energy_without_thermal_terms_by_ωB97M-V_kJ_per_mol": -23.5, "centre": "Ge2", "centre's_charge": 0.63, "centre's_neighbours": [{"atoms": "Ge2–Si3", "group": "SiH₄, which leaves", "length_ang": 4.426, "bond_order": 0, "charge": 0.57}, {"atoms": "Ge2–Si1", "group": "SiH₃", "length_ang": 2.404, "bond_order": 0.96, "charge": 0.37}, {"atoms": "Ge2–O4", "group": "O", "length_ang": 1.778, "bond_order": 0.88, "charge": -0.97, "hydrogen_bonds_accepted": 3}, {"atoms": "Ge2–H16", "group": "H", "length_ang": 1.554, "bond_order": 0.92, "charge": -0.12}, {"atoms": "Ge2–H17", "group": "H", "length_ang": 1.554, "bond_order": 0.91, "charge": -0.13}]}], "barrier": {"at_25_C_kJ_per_mol": {"ωB97M-V": 115.1, "PBE0-D3(BJ)": 112.7, "r²SCAN-D4": 117.7, "LC-ωPBE-D3(BJ)": 123.2, "ωB97M-V in C-PCM": 107.3}, "range_over_the_methods_kJ_per_mol": 15.9, "that_range_as_percent_of_ωB97M-V's_barrier": 14, "by_ωB97M-V_it_runs": "from the separate reactants to saddle 1", "its_parts_by_ωB97M-V_kJ_per_mol": {"energy_in_a_vacuum": 34.6, "the_continuum": 34.0, "zero_point_energy": -5.7, "thermal_enthalpy": 0.6, "minus_T_times_entropy": 51.6}, "the_same_rise_by_the_structures'_B3LYP-D4_kJ_per_mol": 116.8}, "rates": [{"celsius": 25, "barrier_by_ωB97M-V_kJ_per_mol": 115.1, "log10_of_the_rate_per_second_with_1_mol_per_L_of_etchant_with_its_parts_together": {"ωB97M-V": -7.4, "PBE0-D3(BJ)": -6.9, "r²SCAN-D4": -7.8, "LC-ωPBE-D3(BJ)": -8.8, "ωB97M-V in C-PCM": -6.0}}, {"celsius": 80, "barrier_by_ωB97M-V_kJ_per_mol": 125.1, "log10_of_the_rate_per_second_with_1_mol_per_L_of_etchant_with_its_parts_together": {"ωB97M-V": -5.6, "PBE0-D3(BJ)": -5.1, "r²SCAN-D4": -5.8, "LC-ωPBE-D3(BJ)": -6.8, "ωB97M-V in C-PCM": -4.5}}], "net_reaction": {"about": "That bond's reaction with the neutral reagent, between separate molecules in the continuum with no explicit water, each at 1 mol/L but for water, which is pure. Against eight measured equilibria, ωB97M-V's net reactions are 28 kJ/mol (109%) too favourable for the four in which HF replaces a borate's OH, and 6 (47%) off on average for the rest.", "smiles": "O + [SiH3][GeH2][SiH3] >> [OH][GeH2][SiH3] + [SiH4]", "free_energy_at_25_C_kJ_per_mol": {"ωB97M-V": -3.8, "PBE0-D3(BJ)": 12.1, "r²SCAN-D4": 2.0, "LC-ωPBE-D3(BJ)": 5.4, "CCSD(T)": 4.0, "ωB97M-V in C-PCM": -3.7}, "energy_without_thermal_terms_by_ωB97M-V_kJ_per_mol": 14.4}, "starts_in_the_search": 8211, "series": ["Ge–SiH₃, with H or SiH₃ on the centre, in which what changes is the number of SiH₃ groups on the centre", "Ge(SiH₃)–SiH₃, with H or OH on the centre, in which what changes is the number of OH groups on the centre", "Ge(SiH₃)–SiH₃, with H or F on the centre, in which what changes is the number of F groups on the centre", "MH₂ with two M′H₃ groups, one of which leaves, in which what changes is the elements M and M′", "GeH₂(SiH₃)–SiH₃ with each etchant"], "structures_ang": {"the separate cluster": ["Si -1.481 -1.152 -0.720", "Ge -0.502 0.791 0.270", "Si 1.864 0.550 0.514", "H -1.223 -2.344 0.131", "H -2.951 -0.991 -0.875", "H -0.888 -1.396 -2.061", "H -0.806 2.025 -0.609", "H -1.141 1.042 1.655", "H 2.465 1.764 1.126", "H 2.170 -0.618 1.382", "H 2.494 0.328 -0.813"], "the reactants' complex": ["Si -1.883 3.633 0.684", "Ge -0.397 2.396 2.090", "Si 1.877 2.681 1.409", "O -1.915 0.254 -2.470", "C 0.828 -0.765 -0.479", "N 0.992 -1.933 0.447", "C -0.356 -2.506 0.767", "C 1.836 -2.979 -0.216", "C 1.656 -1.479 1.712", "O -2.915 0.081 -0.061", "O 0.229 1.733 -2.658", "O -1.468 -2.233 -3.115", "H -1.567 5.083 0.790", "H -1.724 3.223 -0.733", "H -3.299 3.432 1.089", "H -0.767 0.898 2.073", "H -0.553 2.887 3.548", "H 2.791 1.801 2.183", "H 2.290 4.094 1.617", "H 2.022 2.359 -0.035", "H -2.590 0.626 -3.056", "H 0.366 -1.120 -1.405", "H 0.182 -0.025 0.005", "H 1.817 -0.339 -0.681", "H -0.218 -3.374 1.423", "H -0.838 -2.805 -0.171", "H -0.950 -1.735 1.270", "H 2.811 -2.538 -0.455", "H 1.328 -3.305 -1.132", "H 1.955 -3.821 0.476", "H 1.760 -2.343 2.380", "H 1.028 -0.709 2.175", "H 2.640 -1.068 1.460", "H -2.517 0.160 -0.994", "H -2.159 0.148 0.540", "H -0.613 1.168 -2.569", "H 0.466 1.973 -1.751", "H -0.516 -2.296 -3.276", "H -1.630 -1.255 -2.880"], "held point 1": ["Si 3.804 0.864 -0.177", "Ge 1.904 0.148 -1.446", "Si 1.807 -1.173 2.228", "O 1.270 3.490 -2.850", "C -1.176 -2.090 -0.128", "N -2.436 -1.390 0.284", "C -2.502 -1.324 1.780", "C -3.621 -2.144 -0.238", "C -2.441 0.001 -0.277", "O 2.026 0.895 -3.144", "O 0.305 1.798 1.606", "O 1.137 3.906 -0.069", "H 4.779 1.462 -1.136", "H 4.467 -0.290 0.479", "H 3.454 1.894 0.827", "H 1.845 -1.378 -1.665", "H 0.538 0.692 -1.021", "H 0.827 -1.875 3.167", "H 2.237 -2.417 1.456", "H 2.996 -1.129 3.185", "H 0.401 3.571 -3.270", "H -0.321 -1.532 0.272", "H -1.134 -2.117 -1.223", "H -1.194 -3.107 0.281", "H -2.493 -2.347 2.174", "H -1.628 -0.770 2.142", "H -3.428 -0.811 2.065", "H -4.532 -1.618 0.072", "H -3.602 -3.156 0.183", "H -3.555 -2.182 -1.332", "H -1.573 0.539 0.118", "H -2.384 -0.065 -1.370", "H -3.371 0.494 0.029", "H 1.555 2.558 -3.032", "H 2.896 0.754 -3.550", "H 0.799 0.930 1.670", "H 0.331 2.153 2.508", "H 0.871 3.100 0.424", "H 1.143 3.666 -1.021"], "intermediate 1": ["Si 3.100 1.982 -0.549", "Ge 2.316 -0.183 -1.207", "Si -0.797 2.684 -0.754", "O 0.617 -0.050 -1.887", "C -1.787 0.647 2.819", "N -0.694 -0.337 2.527", "C 0.611 0.391 2.400", "C -0.992 -1.044 1.239", "C -0.607 -1.335 3.641", "O -0.923 -2.274 -1.952", "O -1.233 -2.386 -4.672", "O 0.434 -0.081 -4.663", "H 4.577 1.899 -0.374", "H 2.807 2.980 -1.607", "H 2.501 2.415 0.734", "H 2.257 -1.201 -0.050", "H 3.123 -0.781 -2.376", "H -0.795 3.931 -1.635", "H -2.297 2.659 -0.466", "H -0.371 3.365 0.542", "H -1.164 -2.423 -3.685", "H -1.554 1.155 3.762", "H -2.734 0.100 2.902", "H -1.834 1.370 1.997", "H 1.398 -0.341 2.190", "H 0.811 0.913 3.343", "H 0.528 1.106 1.574", "H -0.179 -1.750 1.034", "H -1.945 -1.575 1.344", "H -1.052 -0.296 0.441", "H 0.194 -2.046 3.408", "H -0.385 -0.799 4.572", "H -1.570 -1.854 3.719", "H -1.742 -2.093 -1.468", "H -0.383 -1.443 -1.867", "H -0.793 -3.190 -4.986", "H 0.151 0.780 -1.524", "H -0.128 -0.877 -4.783", "H 0.533 -0.017 -3.685"], "saddle 1": ["Si -2.375 -1.474 2.083", "Ge -0.061 -2.075 1.887", "Si -1.844 -1.451 -1.816", "O 0.458 -2.024 0.160", "C 0.157 4.062 -0.020", "N -0.196 2.618 -0.214", "C 0.425 2.116 -1.482", "C -1.686 2.475 -0.298", "C 0.315 1.816 0.944", "O 1.579 -4.295 -0.655", "O 4.079 -3.001 -0.512", "O 2.623 -0.606 -0.418", "H -2.613 -0.077 1.641", "H -2.777 -1.584 3.512", "H -3.239 -2.385 1.289", "H 0.840 -1.097 2.680", "H 0.188 -3.510 2.416", "H -2.567 -2.673 -2.336", "H -1.460 -0.755 -3.103", "H -2.997 -0.596 -1.345", "H -0.497 -1.769 -0.640", "H -0.301 4.409 0.914", "H 1.248 4.149 0.034", "H -0.232 4.632 -0.872", "H 1.513 2.220 -1.402", "H 0.154 1.062 -1.608", "H 0.042 2.714 -2.317", "H -1.927 1.413 -0.423", "H -2.044 3.052 -1.158", "H -2.126 2.856 0.631", "H -0.170 2.174 1.859", "H 0.072 0.764 0.767", "H 1.402 1.948 1.007", "H 1.117 -3.464 -0.330", "H 1.410 -4.958 0.031", "H 3.278 -3.569 -0.555", "H 3.698 -2.097 -0.445", "H 2.736 0.070 0.265", "H 1.778 -1.090 -0.171"], "the products' complex": ["Si -1.312 0.676 2.404", "Ge 0.922 0.063 1.763", "Si -0.822 -3.297 4.055", "O 0.884 -1.368 0.709", "C -0.894 2.603 -3.478", "N -0.223 2.063 -2.252", "C 1.259 2.009 -2.473", "C -0.519 2.957 -1.085", "C -0.735 0.682 -1.970", "O 1.917 -3.571 1.665", "O -1.477 -2.121 -0.104", "O 2.360 -1.312 -1.445", "H -1.297 1.840 3.334", "H -2.132 1.048 1.221", "H -1.993 -0.450 3.097", "H 1.776 -0.238 3.026", "H 1.609 1.241 1.017", "H -0.203 -4.587 4.451", "H -1.322 -3.396 2.664", "H -1.960 -3.005 4.963", "H 0.180 -2.212 4.158", "H -0.663 1.942 -4.321", "H -1.976 2.630 -3.299", "H -0.512 3.613 -3.668", "H 1.459 1.345 -3.322", "H 1.615 3.024 -2.687", "H 1.731 1.620 -1.564", "H -0.011 2.553 -0.202", "H -1.603 2.977 -0.927", "H -0.145 3.962 -1.315", "H -0.529 0.050 -2.841", "H -0.219 0.289 -1.089", "H -1.814 0.741 -1.785", "H 2.720 -3.710 1.143", "H 1.525 -2.707 1.309", "H -1.787 -2.744 0.568", "H -0.563 -1.825 0.226", "H 2.959 -2.066 -1.345", "H 1.796 -1.320 -0.602"]}, "run_times": ["search by a learned potential (OrbMol-v2) plus a model of solvation (39 atoms): 1,083 s on 32 vCPUs (Intel Xeon).", "convergence of saddles, with the descents to their ends, by B3LYP-D4 in C-PCM water, in PySCF, 2 runs (39 atoms): 1,105 to 1,370 s each on 16 vCPUs (AMD EPYC, Intel Xeon).", "relaxation of the lowest candidates by B3LYP-D4 in C-PCM water, in PySCF, 3 runs (39 atoms): 947 to 1,235 s each on 16 vCPUs (AMD EPYC, Intel Xeon).", "vibrations by B3LYP-D4 in C-PCM water, in PySCF, 5 runs (39 atoms): 1,210 to 2,294 s each on 32 vCPUs (AMD EPYC, Intel Xeon).", "search by a learned potential (OrbMol-v2) plus a model of solvation, 2 runs (11 to 28 atoms): 19 to 2,044 s each on 16 vCPUs (AMD EPYC).", "relaxation of the lowest candidates by B3LYP-D4 in C-PCM water, in PySCF, 4 runs (3 to 11 atoms): 15 to 50 s each on 4 vCPUs (AMD EPYC).", "vibrations by B3LYP-D4 in C-PCM water, in PySCF, 4 runs (3 to 11 atoms): 7 to 152 s each on 4 vCPUs (AMD EPYC).", "relaxation of the lowest candidates by B3LYP-D4 in C-PCM water, in PySCF (28 atoms): 419 s on 8 vCPUs (AMD EPYC).", "vibrations by B3LYP-D4 in C-PCM water, in PySCF (28 atoms): 659 s on 16 vCPUs (AMD EPYC).", "search by a learned potential (OrbMol-v2) plus a model of solvation, 3 runs (3 to 9 atoms): 10 to 30 s each on 4 vCPUs (AMD EPYC).", "def2-TZVPD single points in PySCF, in four functionals in SMD water, and in ωB97M-V also in C-PCM and a vacuum, 5 runs (39 atoms): 1,382 to 1,505 s each on 8 vCPUs (AMD EPYC, Intel Xeon).", "def2-TZVPD single points in PySCF, in four functionals in SMD water, and in ωB97M-V also in C-PCM and a vacuum, 5 runs (3 to 28 atoms): 18 to 758 s each on 4 vCPUs (AMD EPYC)."]}